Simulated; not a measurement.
{"formula": "Ba3Bi2TeO9", "space_group": "P-3c1", "property": "surface energy and band edges", "of": {"face": "(1 0 -1 1)", "terminations": ["half a plane of O, with Bi at 0.16 Å beneath it as cut", "half a plane of O, with Ba at 0.27 Å beneath it as cut"]}, "method": {"name": "r²SCAN on a slab", "program": "dft"}, "notes": ["The cut leaves half of one plane on each side, and a face that ends in a whole plane can have very different values.", "The slab's two sides differ, so its energy and stress are their means, and any pair of numbers is in the order of the terminations.", "The slab is bare and stoichiometric. A learned potential (PET-OMat) chose its cut and starting positions, from which r²SCAN relaxed it, with its middle held.", "The values leave out spin–orbit coupling.", "The remaining notes are on the crystal's structure and ground state.", "With spin–orbit coupling a gap in r²SCAN is usually too narrow, so it needn't be nearer the real one than the gap without."], "caution": "Some of these results are doubtful; see the notes after them.", "structure": {"cell": {"a": 6.212, "c": 14.819}, "sites": [["Ba", "2a", 0, 0, 0.25], ["Ba", "4d", "1/3", "2/3", 0.081], ["Bi", "4d", "1/3", "2/3", 0.3324], ["Te", "2b", 0, 0, 0], ["O", "6f", 0.4459, 0, 0.25], ["O", "12g", 0.0759, 0.2857, 0.9248]], "relaxed_in": "r²SCAN", "starting_structure": "a measured one from the Crystallography Open Database", "slab": {"atoms": 90, "thickness_A": 15.2, "surface_cell": {"a": 6.21, "b": 16.07, "gamma": 78.9}}}, "values": {"mean_surface_energy_J_per_m2": null, "ionisation_energy_eV": null, "electron_affinity_eV": null}, "ground_state": {"method": "r²SCAN", "program": "dft", "energy_above_hull_meV_per_atom": 0, "magnetic_order": "none"}, "notes_on_the_results": {"notes": ["More than 3.5 Å below the face, neighbouring atoms move 0.6 Å against each other as the slab relaxes, so it may no longer be a piece of this crystal. So its figures are unreliable, and none is given as a value.", "The cut breaks 15.3 Ba–O (2.70 to 3.12 Å), 4.1 Bi–O (2.20 to 2.50 Å) and 3.1 Te–O (1.94 Å) bonds per nm², besides 2.0 Ba–O (3.44 Å) contacts, for the two new faces together.", "The remaining notes are on the crystal's structure and ground state.", "Without spin–orbit coupling, a wide gap in r²SCAN of an oxide of Bi is typically within about 10% of the measured edge of absorption."], "on_the_method": {"known_error": "None applies, since it gives no value."}}, "run_times": {"this_property": ["The learned potential PET-OMat, first guess at the structure, which DFT may not use (30 atoms): 9 s on 4 vCPUs (Intel Xeon).", "The learned potential PET-OMat, screening and relaxations of candidate slabs, 3 runs (at most 128 atoms): from 2.0 min (1 face) to 9.6 min (13 faces) on 16 vCPUs, summing to 15 min.", "r²SCAN single point, 22 runs: from 21 s (60 atoms, 4 k-points, cell with vacuum) to 19 min (120 atoms, 36 k-points, cell with vacuum) on 16 vCPUs, summing to 81 min.", "r²SCAN single point, 4 runs: from 21 s (30 atoms, 32 k-points) to 52 s (60 atoms, 2 k-points, cell with vacuum) on 4 vCPUs (Intel Xeon), summing to 2.7 min.", "r²SCAN relaxation in a fixed cell, 11 runs (cell with vacuum): from 37 s (90 atoms, 6 k-points, 8 steps) to 20 min (120 atoms, 18 k-points, 10 steps) on 16 vCPUs, summing to 47 min.", "HSE06 single point with band energies (30 atoms, 36 k-points, bands at 3 k-points): 60 s on 16 vCPUs (AMD EPYC).", "r²SCAN single point with band energies (30 atoms, 36 k-points, bands at 1 k-point): 21 s on 4 vCPUs (Intel Xeon).", "r²SCAN single point with band energies, 2 runs (8 k-points, cell with vacuum): 2.1 min (90 atoms, bands at 14 k-points) and 4.9 min (120 atoms, bands at 17 k-points) on 16 vCPUs (Intel Xeon).", "HSE06 single point, 3 runs (cell with vacuum): from 46 s (60 atoms, 2 k-points) to 16 min (90 atoms, 8 k-points) on 16 vCPUs, summing to 19 min.", "Together these used 46 vCPU-hours.", "These runs were for 6 cuts of its faces together."]}}